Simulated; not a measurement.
{"formula": "Pb2CrO4(TeO3)", "space_group": "P2_1/c", "property": "band gap", "method": {"name": "HSE06, without phonons or spin–orbit coupling, but for the values that name the coupling", "program": "dft", "known_error": "We have no test on chromates, and in our tests on 35 oxides of other early transition metals with wide gaps, HSE06 lay 1.0 eV above the measured edge of absorption on average."}, "notes": ["The chromate ion also absorbs light below this gap, by an excitation within the ion, so the gap is no edge of absorption.", "HSE06's band edges were sought on its k-mesh, at points where the ground state's bands lie at or near their edges, and where its own levels pointed to a narrower gap. So a place that symmetry doesn't fix is usually taken from those bands, and is only rough.", "The change that spin–orbit coupling makes to the gap is from HSE06 made self-consistent with it.", "Coordinates of k are in the reciprocal axes of the conventional cell."], "caution": "The crystal's structure or ground state is in some doubt; see the notes after the results.", "values": {"band_gap_eV": 3.23, "gap_type": "indirect", "valence_top_at": "Γ", "conduction_bottom_at": "near k = (0.33, 0, 0.33)", "least_direct_gap_eV": 3.26, "least_direct_gap_at": "Γ", "band_gap_with_spin_orbit_eV": 3.2, "gap_type_with_spin_orbit": "indirect, but nearly direct", "least_direct_gap_with_spin_orbit_eV": 3.23}, "structure": {"cell": {"a": 7.621, "b": 10.645, "c": 9.62, "beta": 112.6}, "sites": [["Pb", "4e", 0.1421, 0.1548, 0.4949], ["Pb", "4e", 0.2101, 0.5419, 0.4346], ["Cr", "4e", 0.4774, 0.6216, 0.2024], ["Te", "4e", 0.2025, 0.638, 0.8077], ["O", "4e", 0.0426, 0.5426, 0.8761], ["O", "4e", 0.0619, 0.7113, 0.2848], ["O", "4e", 0.0619, 0.5858, 0.6059], ["O", "4e", 0.3221, 0.7215, 0.0886], ["O", "4e", 0.3419, 0.1016, 0.3491], ["O", "4e", 0.4505, 0.1735, 0.1247], ["O", "4e", 0.3768, 0.016, 0.6964]], "relaxed_in": "r²SCAN", "starting_structure": "a calculated one from the Materials Cloud three-dimensional crystals database, as copied in the data set Massive Atomic Diversity"}, "ground_state": {"method": "r²SCAN", "program": "dft", "energy_above_hull_meV_per_atom": 0, "band_gap_eV": 2.39, "band_gap_with_spin_orbit_eV": 2.39, "magnetic_order": "none"}, "notes_on_the_results": {"notes": ["The remaining notes are on the crystal's structure and ground state.", "The crystal's relaxation moved far from the starting structure."]}, "run_times": {"this_property": ["HSE06 single point with band energies (44 atoms, 20 k-points, bands at 7 k-points): 55 s on 32 vCPUs (AMD EPYC).", "HSE06 single point with band energies (44 atoms, 6 k-points, bands at 1 k-point): 28 s on 16 vCPUs (AMD EPYC).", "HSE06+SOC single point with band energies (44 atoms, 6 k-points, bands at 1 k-point): 2.1 min on 32 vCPUs (AMD EPYC).", "Together these used 1.7 vCPU-hours."]}}